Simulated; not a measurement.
{"formula": "LiUF4", "space_group": "C2/c", "property": "refractive index and optical absorption", "method": {"name": "r²SCAN+U by independent particles, moved to HSE06's gap, without excitons, local fields, phonons or spin–orbit coupling", "program": "dft", "known_error": "We have no test on magnets, and in our tests on 54 other crystals with direct gaps over 1.2 eV, it missed the refractive index measured below the gap by 3% on average."}, "notes": ["In a magnet one shift for all transitions is crude, and those within an ion's own shell, which colour many such crystals, are missing. With uranium, spin–orbit coupling could lower the edge by anything from almost nothing to about 1.2 eV, and no value from this spectrum is corrected for that. If p, d or f levels of uranium form a band edge, spin–orbit coupling mixes them, which can brighten a weak or forbidden transition, though not one that parity forbids, and can shrink the spread between polarisations. r²SCAN+U misplaces the f levels of uranium, so the transitions from or to them are unreliable.", "Spin–orbit coupling, which is left out, splits a partly filled f shell, and may change the gap and this spectrum markedly.", "The onsets share the error of HSE06's gap. We have no test on such magnets, and in our tests on four magnetic dioxides of actinides HSE06 missed the measured gap by 0.3 eV on average.", "The remaining notes are on the crystal's structure and ground state.", "The ground state's moments on uranium are the spins alone, without the orbital moments that spin–orbit coupling brings. The real moments on uranium, and their order, may be quite different, or they may vanish.", "In our tests on UO₂, CeO₂ and CeF₃, the gap in r²SCAN+U was about 1 to 3 eV too narrow (against the measured gaps in Chen and Kaltsoyannis, J. Phys. Chem. C 126, 11426, 2022; Lukens et al., Chemical Science, 2023; and Itoh et al., Journal of Luminescence, 2009).", "With spin–orbit coupling a gap in r²SCAN+U is usually too narrow, so it needn't be nearer the real one than the gap without.", "r²SCAN+U can choose the wrong magnetic order, or give one to a crystal that really has none."], "structure": {"cell": {"a": 7.44, "b": 11.658, "c": 5.238, "beta": 133.83}, "sites": [["Li", "4e", 0, 0.1177, 0.25], ["U", "4e", 0, 0.6274, 0.25], ["F", "8f", 0.1473, 0.2036, 0.127], ["F", "8f", 0.2287, 0.4563, 0.3226]], "relaxed_in": "r²SCAN+U (U = 1 eV on uranium)", "starting_structure": "a calculated one from the Alexandria database"}, "values": {"refractive_index_at_long_wavelengths": 1.6, "electronic_permittivity": 2.57, "refractive_index_at_589_nm": 1.63, "refractive_index_at_589_nm_by_polarisation": {"at 14° from c": 1.59, "at 30° from a": 1.64, "along b": 1.67}, "birefringence_at_long_wavelengths": 0.051, "birefringence_at_589_nm": 0.072, "abbe_number": 20, "onset_of_direct_absorption_at_1_per_μm_eV": 3.15, "onset_above_band_gap_eV": 0.21, "onset_of_direct_absorption_at_10_per_μm_eV": 3.91, "direct_absorption_at_589_nm_per_μm": 0, "efficiency_of_an_ideal_solar_cell_0.5_μm_thick_by_direct_absorption_percent": 2.7}, "ground_state": {"method": "r²SCAN+U", "program": "dft", "energy_above_hull_meV_per_atom": 48, "magnetic_order": "antiferromagnetic"}, "notes_on_the_results": {"notes": ["Every transition is moved up by 0.77 eV, which makes the least direct gap 2.95 eV, as in HSE06. That is also its band gap, to within 0.02 eV.", "The transition across r²SCAN+U's least direct gap is forbidden or nearly so: its Kane energy 2|p|²/m is under 0.01 eV. No transition at that point up to 3.0 eV higher has a mean Kane energy of 1 eV.", "Some polarisation reaches 1 per μm at 3.14 eV, and at 3.26 eV all of them do, a spread of 0.13 eV. The first polarisation lies perpendicular to the bc plane and the last at 6° from c, 84° apart.", "Up to 10 eV, the mean ε₂, smoothed by 0.1 eV, has peaks of 0.53 at 3.3 eV, 0.97 at 4.0 eV, 0.47 at 5.1 eV and 0.72 at 6.3 eV.", "Sunlight (AM1.5G) offers 2.2 mA/cm² above the band gap of 2.94 eV, of which a film 500 nm thick on a mirror, with no reflection at its front, absorbs 1.1. With only the radiative loss of a perfect absorber with that gap, a film's efficiency would be 2.7%."]}, "run_times": {"this_property": ["HSE06 single point with band energies, 2 runs (24 atoms, 24 k-points, bands at 6 k-points, spin-polarised): 8.7 to 12 min each on 16 vCPUs.", "PBEsol+U single point, 2 runs (24 atoms, 8 k-points, spin-polarised): 31 s to 3.1 min each on 4 vCPUs (Intel Xeon).", "PBEsol+U search for the lowest filling of the orbitals (24 atoms, 8 k-points, spin-polarised, light settings): 2.7 min on 4 vCPUs (Intel Xeon).", "r²SCAN+U single point with independent-particle optics, 2 runs (24 atoms, 128 k-points, spin-polarised): 1.9 min (1 k-point for the optics, 83 empty bands) and 61 min (119 empty bands, k·p interpolation between the k-points) on 16 vCPUs (Intel Xeon).", "Together these used 23 vCPU-hours."]}}